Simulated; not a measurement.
{"material": "amorphous SiO₂/largely crystalline HfO₂ with an oxide layer of 50% Dy and 50% La", "family": "dipole layers between amorphous silica and largely crystalline hafnia", "design": {"dopant": "La", "codopant": "Dy", "share": 50}, "added_cations_1e14_per_cm2": {"Dy": 3.63, "La": 3.63}, "method": "Learned potentials made this structure. NEP89 quenched the two films, and PET-MAD relaxed them, and then, with every mass set to 25 u, melted the middle of the stack at 5000 K, held it at 3200 K for 4.5 ps, cooled it to 1400 K in 9 ps and then to 100 K, and relaxed it. r²SCAN in our DFT code at 500 eV (PAW, Γ point, dipole correction) then relaxed it for up to 12 steps, towards 0.12 eV/Å. Atoms tagged 0 stayed where the potentials put them, and those tagged 2 moved as one body. The undoped stacks' and crystalline oxides' values were calculated beforehand in our DFT code, with the same PAW files. A threshold shift is the vacuum step of a blank, which is the same stack with a layer of HfO₂, less this stack's. The learned potential is poor for open 4f shells, so it melted Y in place of Dy, and only the DFT relaxation tells the two apart. There Dy is trivalent, with its 4f electrons held in the core, so their levels are left out of the gap.", "check_against_measurements": "This method missed its check: for six elements, differences between mean shifts were 0.32 V off, where 0.25 was allowed and predicting no change gives 0.44. That supports a large change's direction, and not its size. The other quantities are unchecked. Measured with Dy alone, in other stacks: about −0.25 V from a 1 nm cap, of which an unknown share reached the interface (Van Elshocht et al., Journal of Vacuum Science and Technology B 27, 209, 2009).", "limits": "There is no silicon channel, gate metal or fixed charge, and the layer was put at the interface by hand. The potentials have no explicit long-range electrostatics. PET-MAD's energies favour large dipoles more than r²SCAN's do, so it probably exaggerates differences between layers. The slab's free faces can set its gap. The melt's height is fixed by an assumed volume for each oxide, which the added thickness mostly repeats.", "note": "This is one small glass. Its step scatters from glass to glass by 0.6 to 1.2 V, depending on the layer, so only the mean of many is a prediction. A state's shares are as our DFT code divides it among the atoms, and another division would give other shares.", "caution": "Some of these results are doubtful; see the notes after them.", "zero_of_the_shifts": "The blank only adds HfO₂ to HfO₂, which should shift nothing, yet its vacuum step lies 0.26 ± 0.05 V from that of the stack with no layer, for an unknown cause. So the zero of these shifts is unsure by about that much, and those from the blank were mostly more negative than the measured ones.", "threshold_shift_of_all_cells_V": {"mean": -0.479, "standard_error": 0.073, "cells": 128, "mean_from_the_stack_with_no_layer": -0.215}, "r2SCAN": {"vacuum_step_hafnia_less_silica_eV": -0.272, "slab_gap_eV": 4.04, "highest_filled_state_shares": {"O": 0.95, "Si": 0.0, "Hf": 0.04, "Dy": 0.0, "La": 0.01}, "lowest_empty_state_shares": {"O": 0.66, "Si": 0.18, "Hf": 0.08, "Dy": 0.03, "La": 0.05}, "threshold_shift_V": -1.388, "largest_force_left_eV_per_angstrom": 0.841, "dopants": {"Dy": {"effective_coordination_number": 4.46, "oxygen_bond_angstrom": 2.218, "share_of_its_oxygens_on_Si": 0.67, "share_of_its_oxygens_on_Hf": 0.28}, "La": {"effective_coordination_number": 5.34, "oxygen_bond_angstrom": 2.402, "share_of_its_oxygens_on_Si": 0.5, "share_of_its_oxygens_on_Hf": 0.45}}, "Si_O_Si_bridges": 40, "oxygens_on_one_Si": 16, "O_O_bonds": 0}, "structure_from_the_learned_potentials": {"cell_angstrom": [10.5, 10.5, 29.0], "elements": "O O O O O O Si O O O O Si O Si O O O O O O Si Si O O O Si O O Si Si O O Si O O O Si Si O O O Si O Si O Si O O O O O Si Si Si O O Si Si O Si O Si O Si O O O Si O O O Si O Hf Hf O O Hf O Hf Hf O O Hf O O Hf O O O O O Hf Hf Hf O O O O O O Hf O Hf O O O Hf O Hf O Hf Hf Hf O O Hf O O O O O O Hf O O O O O O O O Hf O O O Hf Hf O O Hf Hf O O Dy O O O La O O Dy Dy Dy O O O La O O La O O La", "tags": "01110010100100101010101110010100001011001011010001100111001001001101110112221122112222222111111122212222122211122111112121111222112112212122211111111111111111111111", "positions_angstrom": [[5.513, 0.102, 5.386], [10.006, 1.497, 12.317], [0.085, 5.969, 12.079], [3.926, 8.429, 10.222], [1.048, 9.253, 6.15], [4.401, 6.578, 8.274], [4.352, 3.516, 9.515], [0.268, 1.223, 5.345], [5.216, 3.868, 17.42], [9.171, 1.807, 7.331], [7.974, 6.078, 5.217], [6.041, 5.2, 16.861], [6.774, 4.021, 6.195], [9.333, 6.546, 7.959], [3.499, 3.343, 13.553], [2.059, 8.61, 8.463], [9.44, 0.824, 9.702], [5.366, 3.629, 8.277], [9.521, 6.677, 9.587], [2.837, 3.448, 8.836], [5.047, 7.687, 9.253], [8.251, 4.642, 5.995], [5.934, 6.934, 10.423], [1.448, 9.699, 16.242], [7.421, 5.469, 17.743], [6.03, 10.327, 8.4], [4.247, 4.987, 6.232], [6.344, 0.088, 9.929], [10.263, 1.562, 8.484], [2.31, 8.859, 10.035], [8.074, 7.434, 7.404], [4.642, 2.486, 5.978], [9.298, 1.867, 5.711], [9.106, 3.44, 5.273], [8.939, 9.917, 11.998], [2.879, 0.58, 5.885], [5.904, 1.139, 11.086], [0.333, 6.49, 10.553], [4.71, 0.629, 7.859], [7.489, 8.835, 5.29], [4.327, 6.439, 12.465], [4.408, 0.924, 6.269], [1.298, 7.782, 10.756], [9.83, 0.074, 13.26], [7.22, 0.104, 7.347], [10.087, 5.841, 13.702], [5.75, 8.758, 8.163], [9.016, 5.047, 7.385], [2.831, 7.26, 6.329], [2.508, 1.045, 14.654], [1.87, 3.426, 11.316], [1.318, 0.357, 6.265], [1.547, 7.996, 7.056], [1.521, 3.772, 9.771], [9.364, 4.435, 13.897], [1.231, 5.366, 9.783], [7.268, 7.373, 5.97], [4.265, 6.544, 6.652], [2.189, 10.292, 10.693], [5.257, 3.793, 6.664], [1.049, 0.831, 7.802], [5.426, 5.69, 11.464], [5.643, 7.14, 6.01], [7.098, 10.354, 5.735], [4.837, 2.242, 10.472], [4.379, 4.769, 10.548], [0.276, 7.023, 7.338], [8.912, 0.88, 11.222], [6.521, 4.833, 12.198], [0.286, 2.942, 9.164], [8.124, 0.929, 5.073], [1.968, 10.01, 14.762], [3.892, 8.754, 18.72], [0.445, 1.911, 23.496], [0.446, 7.166, 23.495], [5.698, 3.064, 23.918], [2.602, 4.301, 16.368], [6.374, 2.07, 17.385], [9.199, 8.315, 23.919], [9.196, 9.751, 22.391], [0.872, 1.088, 19.67], [2.3, 10.095, 20.202], [2.19, 8.313, 23.921], [7.445, 7.167, 23.5], [7.445, 0.662, 21.91], [3.945, 0.661, 21.908], [2.196, 4.5, 22.398], [5.696, 8.315, 23.927], [9.196, 5.873, 23.868], [5.598, 4.623, 20.353], [9.014, 0.312, 14.582], [7.81, 8.596, 17.301], [7.544, 8.71, 19.295], [1.473, 5.826, 16.529], [7.544, 1.353, 20.036], [0.355, 7.253, 17.868], [7.449, 3.388, 22.103], [3.946, 5.913, 21.913], [0.449, 5.904, 21.915], [8.756, 9.948, 20.291], [0.447, 3.378, 22.106], [3.945, 7.164, 23.499], [5.693, 0.624, 23.865], [2.194, 9.748, 22.389], [5.876, 2.165, 15.437], [0.446, 8.628, 22.096], [2.198, 5.871, 23.869], [5.697, 4.504, 22.394], [5.445, 6.693, 16.733], [4.174, 0.357, 19.466], [6.133, 7.215, 19.736], [5.695, 9.752, 22.395], [9.199, 4.502, 22.397], [7.379, 5.468, 19.754], [7.475, 3.19, 19.005], [9.263, 4.668, 20.195], [3.881, 3.745, 19.521], [8.823, 7.116, 19.717], [2.194, 3.06, 23.926], [8.356, 2.485, 16.704], [3.946, 3.386, 22.109], [0.246, 4.842, 18.003], [2.204, 4.424, 20.355], [4.06, 7.018, 19.933], [3.797, 5.602, 18.729], [9.194, 0.621, 23.863], [3.946, 8.635, 22.11], [0.445, 0.654, 21.911], [7.411, 0.478, 18.248], [5.421, 1.993, 19.608], [7.444, 5.914, 21.915], [9.495, 1.993, 19.947], [1.751, 8.608, 18.283], [9.196, 3.063, 23.923], [5.694, 5.873, 23.868], [1.941, 7.31, 19.893], [7.446, 1.918, 23.492], [0.179, 6.164, 19.638], [7.445, 8.635, 22.108], [2.194, 0.619, 23.862], [3.945, 1.914, 23.494], [9.43, 3.294, 18.274], [2.77, 1.96, 19.288], [0.823, 9.975, 13.54], [7.548, 7.228, 15.58], [2.656, 7.386, 16.75], [9.284, 7.08, 14.306], [0.331, 9.977, 18.636], [4.584, 8.755, 16.386], [5.082, 0.376, 12.231], [0.321, 1.929, 17.845], [2.582, 5.027, 12.801], [4.83, 8.645, 12.82], [3.702, 2.635, 15.632], [6.674, 5.005, 15.365], [5.906, 9.927, 20.246], [1.101, 5.78, 14.444], [7.402, 3.346, 13.959], [3.227, 9.099, 14.219], [6.05, 8.391, 14.482], [2.656, 1.417, 12.282], [7.441, 1.655, 11.491], [4.637, 0.683, 17.444], [9.462, 0.156, 16.837]]}, "structure_after_r2SCAN": {"cell_angstrom": [10.5, 10.5, 29.0], "elements": "O O O O O O Si O O O O Si O Si O O O O O O Si Si O O O Si O O Si Si O O Si O O O Si Si O O O Si O Si O Si O O O O O Si Si Si O O Si Si O Si O Si O Si O O O Si O O O Si O Hf Hf O O Hf O Hf Hf O O Hf O O Hf O O O O O Hf Hf Hf O O O O O O Hf O Hf O O O Hf O Hf O Hf Hf Hf O O Hf O O O O O O Hf O O O O O O O O Hf O O O Hf Hf O O Hf Hf O O Dy O O O La O O Dy Dy Dy O O O La O O La O O La", "tags": "01110010100100101010101110010100001011001011010001100111001001001101110112221122112222222111111122212222122211122111112121111222112112212122211111111111111111111111", "positions_angstrom": [[5.513, 0.102, 5.386], [9.81, 1.235, 12.488], [0.28, 5.866, 11.991], [3.925, 8.435, 10.197], [1.048, 9.253, 6.15], [4.401, 6.578, 8.274], [4.341, 3.55, 9.501], [0.268, 1.223, 5.345], [5.352, 4.246, 16.948], [9.171, 1.807, 7.331], [7.974, 6.078, 5.217], [6.225, 5.51, 16.368], [6.774, 4.021, 6.195], [9.333, 6.546, 7.959], [3.479, 3.352, 13.375], [2.059, 8.61, 8.463], [9.459, 0.881, 9.732], [5.366, 3.629, 8.277], [9.526, 6.69, 9.585], [2.837, 3.448, 8.836], [5.05, 7.698, 9.232], [8.251, 4.642, 5.995], [5.978, 6.976, 10.359], [1.294, 9.872, 15.954], [7.6, 5.759, 17.278], [6.03, 10.327, 8.4], [4.247, 4.987, 6.232], [6.344, 0.119, 9.914], [10.263, 1.562, 8.484], [2.308, 8.863, 10.016], [8.074, 7.434, 7.404], [4.642, 2.486, 5.978], [9.298, 1.867, 5.711], [9.106, 3.44, 5.273], [8.837, 9.721, 11.723], [2.879, 0.58, 5.885], [5.876, 1.176, 11.063], [0.384, 6.482, 10.495], [4.71, 0.629, 7.859], [7.489, 8.835, 5.29], [4.445, 6.43, 12.42], [4.408, 0.924, 6.269], [1.33, 7.78, 10.741], [9.705, -0.389, 13.108], [7.22, 0.104, 7.347], [10.336, 5.84, 13.652], [5.75, 8.758, 8.163], [9.016, 5.047, 7.385], [2.831, 7.26, 6.329], [2.318, 1.038, 14.305], [1.793, 3.51, 11.238], [1.318, 0.357, 6.265], [1.547, 7.996, 7.056], [1.495, 3.827, 9.693], [9.602, 4.442, 13.844], [1.244, 5.421, 9.596], [7.268, 7.373, 5.97], [4.265, 6.544, 6.652], [2.153, 10.314, 10.582], [5.257, 3.793, 6.664], [1.049, 0.831, 7.802], [5.485, 5.712, 11.364], [5.643, 7.14, 6.01], [7.098, 10.354, 5.735], [4.841, 2.291, 10.44], [4.356, 4.832, 10.491], [0.276, 7.023, 7.338], [8.839, 0.798, 11.22], [6.63, 4.804, 11.919], [0.276, 2.98, 9.08], [8.124, 0.929, 5.073], [1.878, 9.97, 14.471], [3.871, 9.011, 18.391], [0.373, 2.219, 23.037], [0.374, 7.474, 23.035], [5.626, 3.372, 23.458], [2.65, 4.092, 16.389], [6.345, 2.384, 16.972], [9.127, 8.623, 23.46], [9.124, 10.059, 21.931], [0.763, 1.353, 19.254], [2.22, 10.369, 19.761], [2.118, 8.621, 23.461], [7.373, 7.475, 23.04], [7.373, 0.969, 21.45], [3.873, 0.969, 21.448], [2.124, 4.808, 21.938], [5.624, 8.623, 23.468], [9.124, 6.181, 23.408], [5.343, 5.068, 19.78], [8.857, -0.56, 14.434], [7.766, 8.928, 16.972], [7.473, 9.005, 18.935], [1.914, 5.91, 16.561], [7.462, 1.685, 19.605], [0.449, 7.455, 17.493], [7.377, 3.696, 21.644], [3.874, 6.221, 21.453], [0.377, 6.212, 21.456], [8.699, 10.282, 19.86], [0.375, 3.686, 21.646], [3.873, 7.472, 23.04], [5.621, 0.931, 23.405], [2.122, 10.056, 21.93], [5.859, 2.352, 15.051], [0.374, 8.936, 21.637], [2.126, 6.179, 23.41], [5.625, 4.812, 21.934], [5.55, 6.957, 16.373], [4.086, 0.63, 19.077], [6.06, 7.51, 19.276], [5.623, 10.06, 21.936], [9.127, 4.81, 21.937], [7.297, 5.785, 19.283], [7.414, 3.525, 18.594], [9.185, 4.981, 19.76], [3.749, 3.998, 18.825], [8.754, 7.418, 19.3], [2.122, 3.368, 23.466], [8.309, 2.773, 16.267], [3.874, 3.694, 21.649], [0.332, 5.072, 17.734], [2.273, 4.791, 19.893], [3.963, 7.122, 19.461], [3.46, 5.894, 17.993], [9.122, 0.929, 23.404], [3.874, 8.943, 21.651], [0.373, 0.962, 21.452], [7.33, 0.801, 17.829], [5.307, 2.339, 19.106], [7.372, 6.222, 21.456], [9.411, 2.314, 19.521], [1.738, 8.905, 17.864], [9.124, 3.371, 23.463], [5.622, 6.181, 23.408], [1.948, 7.575, 19.532], [7.374, 2.225, 23.033], [0.124, 6.482, 19.265], [7.373, 8.943, 21.649], [2.122, 0.926, 23.402], [3.873, 2.221, 23.034], [9.392, 3.626, 17.865], [2.658, 2.227, 18.908], [0.765, 9.693, 13.278], [7.751, 7.655, 15.188], [2.726, 7.75, 16.364], [9.479, 7.125, 14.0], [0.241, 10.228, 18.257], [4.7, 9.016, 16.102], [4.996, 0.403, 12.138], [0.25, 2.222, 17.449], [2.645, 5.085, 12.671], [4.772, 8.686, 12.609], [3.618, 2.498, 15.372], [6.838, 5.386, 14.877], [5.858, 10.285, 19.808], [1.344, 5.814, 14.376], [7.544, 3.52, 13.738], [3.217, 9.157, 14.003], [6.11, 8.611, 14.153], [2.642, 1.484, 12.078], [7.412, 1.642, 11.488], [4.491, 0.981, 17.024], [9.392, 0.421, 16.502]]}, "notes_on_the_results": {"known_limit": "Where our DFT code holds a lanthanide's 4f shell in the core, it uses pslibrary's PAW files with an added f projector. That projector was set by agreement with VASP, so a repeat in VASP isn't wholly independent. "}, "run_times": ["melt and quench of 2 cells with the learned potential PET-MAD, 64 runs (164 atoms): 2,774 to 5,912 s each on 4 vCPUs (AMD EPYC, Intel Xeon).", "r²SCAN relaxation in our DFT code, 128 runs (164 atoms): 111 to 2,070 s each on 16 vCPUs (AMD EPYC, Intel Xeon).", "HSE06 single point in our DFT code, 4 runs (164 atoms): 469 to 1,177 s each on 16 vCPUs (AMD EPYC, Intel Xeon)."]}